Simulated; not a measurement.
{"formula": "TiNiAl", "space_group": "P-62m", "property": "orbital make-up of the electronic states", "method": {"name": "r²SCAN, with Löwdin's projections of the states", "program": "our DFT code", "known_error": "In our tests on 61 crystals, our DFT code and VASP agreed within 0.05 eV on a centre and 1 point on a share nine times in ten, but another choice of orbitals often changes a share by 10 to 60% of itself, and typically moves a centre by 0.1 eV, or by 0.3 for an early metal's d and 0.7 for a metal's p."}, "notes": ["Our DFT code projects the states on free atoms' orbitals, made orthogonal by Löwdin's method, and our own script averages over energy, so counts and shares are approximate.", "A shell's centre is the mean energy of the middle 80% of its filled states, over all its element's atoms, and its marks are the means around their 10% and 90% points. Its count includes its share of the bonds, so a formally empty shell has one too.", "Energies are from the Fermi level, and states are counted down to −12 eV, or −17 for Ti 3d and Al 3p. A shell may have gaps between its marks, so its centre is a mean and needn't be a level. Weight in a distant band can pull a mark far out, and the centre too.", "Densities of states are of both spins, and are converged to about 5%, except beside narrow peaks and in dips. Those at the Fermi level are averaged over about 0.1 eV, so beside a steep edge they take in its tail.", "The rest of the states lies in shells that aren't named, such as most elements' outer s, or in no orbital, as between the atoms. Most metals' empty p shells aren't projected on, so their neighbours' counts and shares take in part of that weight."], "caution": "The crystal's structure or ground state is in some doubt; see the notes after the results.", "structure": {"cell": {"a": 6.744, "c": 3.169}, "sites": [["Ti", "3f", 0.4004, 0, 0], ["Ni", "1a", 0, 0, 0], ["Ni", "2d", "1/3", "2/3", 0.5], ["Al", "3g", 0.738, 0, 0.5]], "relaxed_in": "r²SCAN", "starting_structure": "a calculated one from the Alexandria database"}, "values": {"filled_shells": {"Ti 3d": {"electrons_per_atom": 2.9, "centre_eV": -2.11, "lower_mark_eV": -4.5, "upper_mark_eV": -0.5}, "Ni 3d": {"electrons_per_atom": 8.8, "centre_eV": -2.61, "lower_mark_eV": -3.7, "upper_mark_eV": -1.4}, "Al 3p": {"electrons_per_atom": 2.6, "centre_eV": -3.33, "lower_mark_eV": -6.7, "upper_mark_eV": -0.8}}, "states_at_the_fermi_level_per_eV_per_atom": 0.53, "mean_states_per_eV_per_atom_in_ranges_from_the_fermi_level": {"−1.5 to 0 eV": 0.69, "−0.3 to 0 eV": 0.34, "0 to 0.3 eV": 0.83, "0 to 1.5 eV": 1.0}, "shares_at_the_fermi_level_percent": {"Ti 3d": 58, "Ni 3d": 26, "Al 3p": 8, "the rest": 8}, "states_at_the_fermi_level_per_eV_per_atom_of_its_element": {"Ti 3d": 0.92, "Ni 3d": 0.42, "Al 3p": 0.12}}, "ground_state": {"method": "r²SCAN", "program": "our DFT code", "energy_above_hull_meV_per_atom": 0, "magnetic_order": "none"}, "notes_on_the_results": {"notes": ["Within 1.5 eV of the Fermi level the density of states, per eV and atom and averaged over about 0.1 eV, is highest (1.45) at +0.90 eV. Within 1.5 eV of the Fermi level it is lowest (0.30) at −0.25 eV.", "The remaining notes are on the crystal's structure and ground state.", "Learned potentials relaxed some other structures of this formula and put them higher, and DFT didn't calculate them, so one may still be lower."]}, "run_times": {"this_property": ["Our DFT code, r²SCAN single point with density of states (9 atoms, 396 k-points, 2,541-point k-mesh for the density of states): 58 s on 4 vCPUs (AMD EPYC)."]}}